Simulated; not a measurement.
{"formula": "Mg2B2O5", "space_group": "P-1", "property": "surface energy and band edges", "of": {"face": "(1 0 -2)", "termination": "O, with O at 0.22 Å and Mg2B2O at 0.60 Å beneath it as cut"}, "method": {"name": "r²SCAN on a slab, with HSE06 for the band edges that are marked so", "program": "dft", "known_error": "In our tests on ten faces, ionisation energies were on average 0.4 eV off in HSE06 and 0.8 in r²SCAN, and up to 1.1 and 1.7 too low (MgO), and seven faces' affinities 0.3 and 0.4 eV off on average, and up to 0.9 and 1.2; the surface energy is untested."}, "notes": ["The band edges are the crystal's own, and leave out the face's states in the gap.", "The cut breaks 12.0 Mg–O (2.02 to 2.22 Å) bonds per nm², for the two new faces together.", "The slab is bare and stoichiometric. A learned potential (PET-OMat) chose its cut and starting positions, from which r²SCAN relaxed it, with its middle held. A reconstruction may have been missed.", "The remaining notes are on the crystal's structure and ground state.", "The gap in r²SCAN is typically 20 to 30% too narrow, by our tests."], "caution": "Some of these results are doubtful; see the notes after them.", "structure": {"cell": {"a": 3.111, "b": 6.162, "c": 9.202, "alpha": 104.43, "beta": 90.26, "gamma": 92.08}, "sites": [["Mg", "2i", 0.2313, 0.2098, 0.3543], ["Mg", "2i", 0.2657, 0.6271, 0.8973], ["B", "2i", 0.1644, 0.1205, 0.8308], ["B", "2i", 0.1995, 0.6817, 0.3569], ["O", "2i", 0.0632, 0.8618, 0.3001], ["O", "2i", 0.2357, 0.3042, 0.9466], ["O", "2i", 0.2416, 0.4775, 0.2583], ["O", "2i", 0.2708, 0.7249, 0.5053], ["O", "2i", 0.2771, 0.9069, 0.8197]], "relaxed_in": "r²SCAN", "starting_structure": "a measured one from the Crystallography Open Database", "slab": {"atoms": 108, "thickness_A": 15.4, "surface_cell": {"a": 6.16, "b": 11.08, "gamma": 103.1}}}, "values": {"surface_energy_J_per_m2": 0.6, "ionisation_energy_eV": 6.83, "electron_affinity_eV": 0.79, "ionisation_energy_hse06_eV": 7.71, "electron_affinity_hse06_eV": 0.53, "gap_at_face_eV": 4.96, "filled_surface_states_above_valence_top_eV": 0.68, "empty_surface_states_below_conduction_bottom_eV": 0.39, "tensile_surface_stress_averaged_over_directions_N_per_m": 0.9, "outer_atoms_move_out_from_slab_middle_A": {"O": -0.11}}, "ground_state": {"method": "r²SCAN", "program": "dft", "energy_above_hull_meV_per_atom": 0, "magnetic_order": "none"}, "notes_on_the_results": {"notes": ["The lowest of the face's empty states lies only 1.19 eV under the vacuum level, and so may reach well outside the face.", "The gap is wider than any in our tests, so the band edges may be off by more than in those."]}, "run_times": {"this_property": ["The learned potential PET-OMat, first guess at the structure, which DFT may not use (18 atoms): 8 s on 4 vCPUs (Intel Xeon).", "The learned potential PET-OMat, screening and relaxations of candidate slabs, 3 runs (at most 128 atoms): from 1.8 min (1 face) to 11 min (14 faces) on 16 vCPUs (AMD EPYC), summing to 15 min.", "r²SCAN relaxation in a fixed cell, 6 runs (cell with vacuum): from 14 s (72 atoms, 6 k-points, 5 steps) to 42 s (108 atoms, 6 k-points, 5 steps) on 16 vCPUs, summing to 2.7 min.", "r²SCAN relaxation in a fixed cell, 2 runs (cell with vacuum): 32 s (36 atoms, 12 k-points, 5 steps) and 2.2 min (72 atoms, 6 k-points, 7 steps) on 4 vCPUs (Intel Xeon).", "r²SCAN single point, 7 runs: from 7 s (18 atoms, 108 k-points) to 48 s (72 atoms, 8 k-points, cell with vacuum) on 4 vCPUs, summing to 2.7 min.", "r²SCAN single point, 8 runs (cell with vacuum): from 13 s (72 atoms, 4 k-points) to 36 s (108 atoms, 12 k-points) on 16 vCPUs (AMD EPYC), summing to 3.0 min.", "r²SCAN single point with band energies, 4 runs (cell with vacuum): from 32 s (54 atoms, 21 k-points, bands at 29 k-points) to 66 s (108 atoms, 8 k-points, bands at 17 k-points) on 16 vCPUs (AMD EPYC), summing to 3.7 min.", "r²SCAN single point with band energies, 2 runs (18 atoms, bands at 1 k-point): 7 s (30 k-points) and 10 s (48 k-points) on 4 vCPUs (AMD EPYC).", "HSE06 single point with band energies (18 atoms, 30 k-points, bands at 1 k-point): 15 s on 16 vCPUs (AMD EPYC).", "HSE06 single point, 4 runs (cell with vacuum): from 4.7 min (36 atoms, 8 k-points) to 19 min (72 atoms, 4 k-points) on 16 vCPUs (AMD EPYC), summing to 56 min.", "Together these used 22 vCPU-hours.", "These runs were for 4 cuts of its faces together."]}}